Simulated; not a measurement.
{"step": "TaI5* + Si* → TaI4* + SiI*", "face": "TaSi₂(10-12)", "about": "Part of a network of reactions for the thermal atomic layer deposition of TaSi2 on itself. The slab was cut from the crystal at rev-vdW-DF2's lattice (a = 4.800, c = 6.586 Å), and is 7.6 Å thick, with its lowest 52% of atoms held and Si outermost. In rev-vdW-DF2 it had the lowest surface energy of 24 endings of 6 low-index faces that aren't polar, each in its smallest cell, at chemical potentials midway between those of the film's equilibria with its two neighbouring solids. In rev-vdW-DF2's tests of this slab with Cl, CO and an adatom, a finer k-mesh than the energies' moved an energy of adsorption by up to 0.009 eV (0.6%), a wider cell (where the site was the same) by 0.01 eV (0.7%), and more held layers by 0.06 eV (3.8%), where the percentages are of those energies' mean size.", "method": "Plane-wave PAW DFT in our DFT code. rev-vdW-DF2 made the structures and vibrations, from starts that learned potentials proposed, and r²SCAN+rVV10, optB88-vdW and RPBE are single points on those structures. optB88-vdW is close kin to rev-vdW-DF2, so their agreement shows little, and RPBE has no dispersion, so it binds large fragments too weakly. A star marks what is adsorbed. Each fragment is alone in its cell on a clean face, where a film that grows is crowded and rough. Energies are electronic, with no zero-point energy unless they say so. The slab is Ta27Si60, with its lowest 45 atoms held, in a cell of 1.53 nm² by 25 Å, with a dipole correction. Its k-mesh is 2×2 shifted for structures and 3×3 shifted for energies, which are extrapolated from a Gaussian smearing of 0.2 eV. Each energy had a search for lower electronic states. rev-vdW-DF2's also tested for a magnet, and the other methods have spin only where it found one. Wavenumbers are with the slab held still, so by the reduced mass the stretch of a bond to one of its atoms is too low, by up to about half where that atom is much the lighter. Reactants and products are each at their lowest found, and apart, from runs that aren't among those timed here. For a metal complex that any cycle doses, a whole silane, H2, O2, O3 and N2O, that is only among the forms in which it lands from the gas. Atoms count as bonded within 1.22 times the sum of their covalent radii plus 0.1 Å, and hollows of different stacking aren't told apart.", "search": "The learned potential PET-MAD began 18 scans and 40 guesses with the bonds half made, and refined the lowest, which it also tried at 24 other places. Another learned potential climbed from 32 copies of the lowest tops. A second search began from a low pose of TaI5* that DFT had relaxed. DFT tried 2 of the lowest paths, and a lower one may exist. Moves between sites and conformers are taken to be faster than the step. One calculator jumped between all these structures, which is the likely cause of any warning on its trajectory's energy.", "known_errors": ["Against 15 barriers of small molecules on Ru, Rh, Ir and NiAl, derived from measurements (three are those of functionals that match molecular beams, one of them RPBE), the mean absolute error was 0.41 eV (46% of the mean size) in rev-vdW-DF2, 0.50 (55%) in r²SCAN+rVV10, 0.35 (39%) in optB88-vdW and 0.16 (18%) in RPBE. On average rev-vdW-DF2 put the 7 from the gas 0.56 eV (77%) too low, the 5 splittings on the surface 0.29 eV (31%) too low and the 3 recombinations 0.28 eV (22%) too high. In rev-vdW-DF2, 29 differences between them of over 0.2 eV (0.87 on average) were 58% off, and 86% had the right sign. So rev-vdW-DF2 missed our pass mark (0.2 eV and 25%, with differences under 50% off and 85% right in sign). RPBE met it. Trends between faces are barely tested. No measured case had a halogen, a precursor or a large ligand, or was on Mo or a silicide.", "In all 26 whole reactions that were checked against tabulated enthalpies (of metal halides, carbonyls and RuO₄), all four methods put the way from the gaseous precursor to the film too far uphill, by a mean 1.6 to 1.9 eV a molecule (47% to 57% of the mean size). Their spread doesn't show this error, and how it's shared among the steps is unknown.", "A random 162 steps were searched again on PET-MAD alone, about three times as hard and from another seed. In rev-vdW-DF2 its top was over 0.1 eV lower (about 14% of a typical barrier) in 24, and that much higher in 11. Only 10 of the lower ones were converged saddles that lead to the products, and those were at most 0.5 eV lower.", "As a test of the program alone, VASP made r²SCAN+rVV10 single points on the same structures for 1099 steps of smaller fragments without spin. Its barriers differed from our DFT code's by a mean 0.004 eV (0.6% of their mean size), and by at most 0.03."], "outcome": "The top is a saddle that was converged on DFT's forces, with a negative curvature along its mode. DFT relaxations from its two sides gave the structures before and after it. Those could stop at 0.05 eV/Å, so either may be a shelf and no true minimum.", "top_above_the_reactants_eV": {"r²SCAN+rVV10": 0.94, "optB88-vdW": 0.92, "RPBE": 0.9}, "reaction_energy_eV": {"rev-vdW-DF2": -1.01, "r²SCAN+rVV10": -1.17, "optB88-vdW": -0.92, "RPBE": -1.12, "range": "0.25 eV, 24% of their mean size (0.25 eV without RPBE)", "signs": "agree"}, "rates": {"about": "By transition-state theory, at kT/h over the highest in free energy of the top and the two sides, with no tunnelling, diffusion or count of equivalent paths. Where two fragments meet, a constant is per site, and is to be multiplied by both coverages. The adsorbate's atoms vibrate harmonically on a rigid slab, with imaginary modes and those under 50 cm⁻¹ raised to that, which understates the entropy of what is loosely bound.", "°C": [200, 300, 400], "forward": {"rev-vdW-DF2_zero_point_change_to_the_top_eV": -0.01, "rev-vdW-DF2_prefactor_over_the_top_at_300_°C_per_s": "7.5e+12", "log10_rate_constant_per_s": {"rev-vdW-DF2": [2.9, 4.7, 5.9], "r²SCAN+rVV10": [2.9, 4.7, 5.9], "optB88-vdW": [3.2, 4.9, 6.1], "RPBE": [3.4, 5.1, 6.2], "range": [0.5, 0.4, 0.3], "range_without_RPBE": [0.3, 0.2, 0.2]}}, "backward": {"rev-vdW-DF2_zero_point_change_to_the_top_eV": -0.01, "rev-vdW-DF2_prefactor_over_the_top_at_300_°C_per_s": "2.4e+12", "log10_rate_constant_per_s": {"rev-vdW-DF2": [-8.3, -4.7, -2.1], "r²SCAN+rVV10": [-10.0, -6.1, -3.3], "optB88-vdW": [-7.1, -3.7, -1.3], "RPBE": [-9.0, -5.3, -2.6], "range": [2.9, 2.4, 2.0], "range_without_RPBE": [2.9, 2.4, 2.0]}}}, "in_rev-vdW-DF2": {"apart": {"TaI5*": "Ta to 5 Si and 2 Ta; I to 1 Si (×2); I to 1 Ta (×2)", "Si*": "Si to 3 Si and 1 Ta", "TaI4*": "Ta to 5 Si and 2 Ta; I to 1 Ta; I to 1 Si (×2); I to 1 Si and 1 Ta", "SiI*": "Si to 2 Si and 2 Ta"}, "along_the_path": {"before": {"eV_against_the_top_on_the_structures_mesh": -0.54, "parting_Ta1–I6_Å": 2.94, "forming_I6–Si7_Å": 4.16, "bonded": "Ta to 2 Si and 1 Ta; I to 1 Si and 1 Ta (×2); I to 1 Si (×2); Si to 5 Si and 2 Ta"}, "top": {"eV_against_the_top_on_the_structures_mesh": 0.0, "parting_Ta1–I6_Å": 4.8, "forming_I6–Si7_Å": 2.63, "bonded": "Ta to 2 Si and 1 Ta; I to 1 Si and 1 Ta (×2); I to 1 Si; Si to 4 Si and 1 Ta"}, "after": {"eV_against_the_top_on_the_structures_mesh": -0.37, "parting_Ta1–I6_Å": 6.76, "forming_I6–Si7_Å": 2.53, "bonded": "Ta to 2 Si and 1 Ta; I to 1 Si; I to 1 Si and 1 Ta (×2); Si to 4 Si and 1 Ta"}}, "at_the_top": {"bonds_to_the_slab_Å": {"Ta1–Si(s)": [2.49, 2.54], "Ta1–Ta(s)": [3.42], "I3–Ta(s)": [3.06], "I3–Si(s)": [3.06], "I4–Si(s)": [2.66], "I4–Ta(s)": [3.0], "I5–Si(s)": [2.82], "Si7–Si(s)": [2.52, 2.56, 2.6, 2.65], "Si7–Ta(s)": [2.85]}, "own_bonds_Å": {"Ta1–I2": 2.73, "Ta1–I3": 2.92, "Ta1–I4": 3.01, "Ta1–I5": 2.87, "I6–Si7": 2.63}, "bader_charge_e": -0.49, "bader_charges_e": {"Ta1": 1.2, "I2": -0.43, "I3": -0.36, "I4": -0.35, "I5": -0.37, "I6": -0.36, "Si7": 0.18}, "work_function_eV": {"clean": 4.94, "with_it": 5.02}, "d_band_centre_of_the_bonded_atoms_when_clean_eV": 0.6, "largest_move_of_a_slab_atom_Å": 0.29, "wavenumbers_cm-1": "22i 25 34 36 46 49 56 70 76 80 81 90 96 105 119 128 136 179 183 224 271", "structure_Å": "Ta1 0.00 0.00 1.53; I2 0.63 0.57 4.13; I3 -2.14 1.90 2.08; I4 2.81 -1.07 1.52; I5 -0.35 -2.78 2.15; I6 2.26 3.98 2.97; Si7 2.11 5.65 0.95; Ta(s) 0.00 -1.26 -1.65; Si(s) 0.84 1.14 -0.57; Si(s) -1.90 -0.27 -0.06; Ta(s) -3.40 1.85 -0.70; Ta(s) 3.08 -2.45 -1.13; Si(s) 4.00 0.19 -0.50; Si(s) 0.69 -3.53 -0.36; Si(s) 2.25 6.44 -1.59; Ta(s) -0.16 5.39 -0.76; Si(s) 4.01 4.81 -0.61; Si(s) 1.41 3.46 -0.09; Si(s) 0.85 7.71 0.08"}}, "run_times": ["a search for a fragment's poses with the learned potential PET-MAD (93 atoms): 1,154 s on 16 vCPUs (AMD EPYC).", "a search for a step's saddles with the learned potential PET-MAD, 2 runs (94 atoms): 3,303 to 3,614 s each on 16 vCPUs (AMD EPYC, Intel Xeon).", "rev-vdW-DF2 search for a saddle and its ends in our DFT code, with the learned potential PET-MAD choosing the steps, 3 runs (94 atoms): 647 to 3,940 s each on 16 vCPUs (AMD EPYC, Intel Xeon).", "rev-vdW-DF2 relaxation of a slab in our DFT code (87 atoms): 36 s on 16 vCPUs (AMD EPYC).", "rev-vdW-DF2 single point on a slab in our DFT code, with a search for lower electronic states, 3 runs (87 to 94 atoms): 24 to 328 s each on 16 vCPUs (AMD EPYC).", "r²SCAN+rVV10 single point on a slab in our DFT code, with a search for lower electronic states, 2 runs (87 to 94 atoms): 135 to 257 s each on 16 vCPUs (AMD EPYC).", "optB88-vdW single point on a slab in our DFT code, with a search for lower electronic states, 2 runs (87 to 94 atoms): 43 to 57 s each on 16 vCPUs (AMD EPYC).", "RPBE single point on a slab in our DFT code, with a search for lower electronic states, 2 runs (87 to 94 atoms): 48 to 67 s each on 16 vCPUs (AMD EPYC).", "searches for saddles and their ends with a learned potential, and not DFT (94 atoms): 9 s on one shared H100.", "rev-vdW-DF2 force constants of an adsorbate by finite differences in our DFT code, 2 runs (94 atoms): 581 to 922 s each on 16 vCPUs (AMD EPYC, Intel Xeon)."]}